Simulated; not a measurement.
{"formula": "Ti2C", "space_group": "Fd-3m", "property": "surface energy and work function", "of": {"face": "(1 0 0)", "termination": "Ti2C, with Ti2C at 2.16 Å beneath it as cut"}, "method": {"name": "r²SCAN on a slab", "program": "dft", "known_error": "In our r²SCAN tests, work functions were 0.2 eV too low on average and up to 0.7 (37 faces of 16 crystals), and five elements' mean surface energies within 21% of measurement; compounds' are untested."}, "notes": ["The surface stress is rough: in our test on one face of a metal, it went from 0.8 to 1.9 N/m with the mesh and the thickness.", "The cut breaks 43.1 Ti–Ti (2.89 to 3.20 Å) and 10.8 Ti–C (2.10 Å) bonds per nm², for the two new faces together.", "The slab is bare and stoichiometric. A learned potential (PET-OMat) chose its cut and starting positions, from which r²SCAN relaxed it. A reconstruction may have been missed, and no other thickness was tried."], "values": {"surface_energy_J_per_m2": 2.06, "work_function_eV": 3.8, "tensile_surface_stress_averaged_over_directions_N_per_m": 1.7, "outer_atoms_move_out_from_slab_middle_A": {"Ti": {"least": -0.2, "greatest": -0.06}, "C": 0.07}}, "structure": {"origin_choice": 2, "cell": {"a": 8.621}, "sites": [["Ti", "32e", 0.2437, 0.2437, 0.2437], ["C", "16c", 0, 0, 0]], "relaxed_in": "r²SCAN", "starting_structure": "a calculated one from the Materials Project", "slab": {"atoms": 36, "thickness_A": 12.9, "surface_cell": {"a": 6.1, "b": 6.1, "gamma": 90.0}}}, "ground_state": {"method": "r²SCAN", "program": "dft", "energy_above_hull_meV_per_atom": 5, "magnetic_order": "none"}, "run_times": {"this_property": ["The learned potential PET-OMat, screening and relaxations of candidate slabs, 3 runs (at most 112 atoms): from 39 s (1 face) to 3.3 min (8 faces) on 16 vCPUs (Intel Xeon), summing to 5.9 min.", "r²SCAN relaxation in a fixed cell, 6 runs (cell with vacuum): from 68 s (36 atoms, 36 k-points, 5 steps) to 8.0 min (72 atoms, 24 k-points, 5 steps) on 16 vCPUs (AMD EPYC), summing to 28 min.", "r²SCAN single point, 7 runs: from 25 s (36 atoms, 81 k-points, cell with vacuum) to 2.9 min (48 atoms, 63 k-points, cell with vacuum) on 16 vCPUs, summing to 10 min.", "r²SCAN single point, 3 runs (12 atoms): from 35 s (1,134 k-points) to 2.5 min (1,386 k-points) on 4 vCPUs, summing to 4.5 min.", "Together these used 12 vCPU-hours.", "These runs were for 6 cuts of its faces together."]}}